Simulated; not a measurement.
{"formula": "Cu2SiSe3", "space_group": "Cc", "property": "effective masses", "method": {"name": "r²SCAN without spin–orbit coupling or phonons, as the bare bands' conductivity masses, averaged over each edge's carriers at 300 K", "program": "The DFT code and BoltzTraP2 26.3.1"}, "notes": ["A carrier's mass is the harmonic mean over directions.", "The distance to the next band is the least at one k-point, among the states within 0.1 eV of the edge.", "The remaining notes are on the crystal's structure and ground state.", "r²SCAN puts Cu's and Ag's filled d levels too high, so such a compound's gap is typically 0.6 to 1.1 eV too narrow, and can close."], "caution": "Some of these results are doubtful; see the notes after them.", "structure": {"cell": {"a": 6.676, "b": 11.729, "c": 6.681, "beta": 108.48}, "sites": [["Cu", "4a", 0, 0.0869, 0], ["Cu", "4a", 0.0093, 0.2549, 0.5022], ["Si", "4a", 0.0264, 0.4152, 0.0232], ["Se", "4a", 0.383, 0.4153, 0.1219], ["Se", "4a", 0.3877, 0.0786, 0.1438], ["Se", "4a", 0.388, 0.2417, 0.6259]], "relaxed_in": "r²SCAN", "starting_structure": "a calculated one from the Materials Project"}, "values": {"electron_mass_mₑ": 0.14, "electron_masses_by_direction_mₑ": {"at 9° from c": 0.11, "along b": 0.17, "at 9° from the normal to the bc plane": 0.17}, "electron_density_of_states_mass_mₑ": 0.14, "effective_density_of_conduction_states_at_300_K_per_cm3": 1.3e+18, "conduction_bottom_at": "Γ", "distance_to_the_next_conduction_band_eV": 0.74, "hole_mass_mₑ": 0.63, "hole_masses_by_direction_mₑ": {"at 7° from the normal to the ab plane": 0.28, "along b": 1.3, "at 7° from a": 2.7}, "hole_density_of_states_mass_mₑ": 1.4, "effective_density_of_valence_states_at_300_K_per_cm3": 4.2e+19, "valence_top_at": "Γ", "distance_to_the_next_valence_band_eV": 0.07}, "ground_state": {"method": "r²SCAN", "program": "dft", "energy_above_hull_meV_per_atom": 19, "magnetic_order": "none"}, "notes_on_the_results": {"notes": ["The gap of these bands, 0.68 eV, is well under HSE06's with spin–orbit coupling, 1.38, so a light band's mass is probably too light."], "on_the_method": {"known_error": "These bands' gap is far from HSE06's, which our tests don't cover, and a light band's mass can then be off by a factor of two or more."}}, "run_times": {"this_property": ["r²SCAN single point with band energies, 5 runs (12 atoms, 96 k-points): from 16 s (bands at 68 k-points) to 88 s (bands at 320 k-points) on 16 vCPUs (AMD EPYC), summing to 5.1 min.", "BoltzTraP2, band interpolation and Boltzmann transport (12 atoms, 4 bands, 586 irreducible k-points): 6 s on 4 vCPUs (Intel Xeon).", "Together these used 82 vCPU-minutes."]}}